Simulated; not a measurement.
{"formula": "Ca2Sb2S5", "space_group": "P2_1/c", "property": "point defect", "of": {"defect": "interstitial Sb"}, "method": {"name": "r²SCAN+rVV10 supercell at one k-point, searched from several starting structures in PBEsol, corrected for its size, and set against HSE06's band edges", "program": "VASP 6.6.1, with our DFT code for the band edges and the permittivity, and pydefect 0.10.1 for the correction"}, "notes": ["Charges from +3 to −1 were calculated, in a supercell of 72 atoms whose images lie 11.4 Å apart. There, at one mean-value k-point, away from Γ, VASP relaxed 19 defect structures with PBEsol, and then, with r²SCAN+rVV10, the best at each charge that the defect held. A relaxation stops, often at its first step in the second functional, once it is predicted to gain under 4 meV more in the first or 8 meV in the second, and that gain is counted. One that runs out of steps may have up to 50 meV left. The size correction (after Kumagai and Oba) uses a static permittivity of 12.1 to 19.0 by axis.", "The remaining notes are on the crystal's structure and ground state.", "The gap in r²SCAN+rVV10 is typically 20 to 30% too narrow, by our tests."], "caution": "Some of these results are doubtful; see the notes after them.", "structure": {"cell": {"a": 15.04, "b": 5.689, "c": 11.33, "beta": 111.17}, "sites": [["Ca", "4e", 0.1059, 0.2211, 0.3068], ["Ca", "4e", 0.3342, 0.231, 0.1672], ["Sb", "4e", 0.124, 0.7421, 0.5721], ["Sb", "4e", 0.3846, 0.6596, 0.9467], ["S", "4e", 0.0976, 0.7225, 0.2754], ["S", "4e", 0.1209, 0.191, 0.0633], ["S", "4e", 0.2983, 0.7309, 0.1581], ["S", "4e", 0.3044, 0.2206, 0.4033], ["S", "4e", 0.4998, 0.0111, 0.6534]], "relaxed_in": "r²SCAN+rVV10", "starting_structure": "a measured one from the Crystallography Open Database"}, "values": {"host_band_gap_eV": 2.14, "stable_charges": [3, 2, 1, 0, -1], "further_charges_may_be_stable": true, "transition_levels": [{"charges": "+3/+2", "above_valence_band_eV": 0.18, "below_conduction_band_eV": 1.96}, {"charges": "+2/+1", "above_valence_band_eV": 1.13, "below_conduction_band_eV": 1.01}, {"charges": "+1/0", "above_valence_band_eV": 1.38, "below_conduction_band_eV": 0.76}, {"charges": "0/-1", "above_valence_band_eV": 1.69, "below_conduction_band_eV": 0.45}], "formation_energy_with_fermi_level_at_valence_band_top_eV": {"+3": -0.39, "+2": -0.21, "+1": 0.92, "0": 2.3, "-1": 3.99}, "formation_energy_with_fermi_level_in_mid_gap_eV": 1.93, "growth_for_these_energies": {"favours_the_defect": "most", "chemical_potentials_from_elements_at_0_K_eV": {"Sb": 0.0}, "in_equilibrium_with": ["elemental Sb"]}, "opposite_growth": {"chemical_potentials_from_elements_at_0_K_eV": {"Sb": -0.8}, "in_equilibrium_with": ["elemental S", "solid Sb₂S₃ from the Materials Project"], "adds_to_formation_energy_eV": 0.8}, "unpaired_electrons": {"+3": 0, "+2": 1, "+1": 0, "0": 1, "-1": 0}, "capture_of_a_carrier": {"charge_before": 1, "captures": "hole", "zero_phonon_line_eV": 1.13, "relaxation_energy_eV": 0.86, "mean_phonon_energy_meV": null, "huang_rhys_factor": null, "classical_barrier_to_nonradiative_capture_eV": null, "emission_peak_if_radiative_eV": null, "emission_width_at_300_K_eV": null}}, "ground_state": {"method": "r²SCAN+rVV10", "program": "our DFT code", "energy_above_hull_meV_per_atom": 1, "magnetic_order": "none"}, "notes_on_the_results": {"notes": ["Aligned by the mean electrostatic potential, HSE06's valence-band top lies 0.21 eV below r²SCAN+rVV10's, and its conduction-band bottom 0.21 eV above r²SCAN+rVV10's, whose gap is 1.72 eV with the supercell's settings. These values leave out spin–orbit coupling, which narrows the ground state's gap by 0.05 eV. Unless it is said below, a deep level stays put while those edges move, so its depth changes by that edge's shift.", "At a charge of +3, it has 3 S at 2.44 to 2.67 Å, and one Sb atom has moved 1.3 Å away from it. At a charge of +2, with one unpaired electron and 65% of the atoms' spin on two Sb and one S, it has 2 S at 2.45 Å and 1 Sb at 2.91 Å, and one Sb atom has moved 1.4 Å away from it. At a charge of +1, it has 3 S at 2.47 to 2.87 Å. At a charge of 0, with one unpaired electron and 38% of the atoms' spin on one Sb, it has 2 S at 2.54 to 2.89 Å and 1 Sb at 2.97 Å, and one Sb atom has moved 0.7 Å away from it. At a charge of −1, it has 3 S at 2.71 to 3.05 Å, 2 Sb at 2.90 to 2.97 Å and 2 Ca at 3.22 to 3.26 Å.", "At a charge of +1 the defect can capture a hole from the valence-band top, which frees 1.13 eV. The atoms then rearrange, by 77.3 amu^½ Å in mass-weighted distance, and give 0.86 eV to phonons, so the emission peaks at 0.27 eV. Of that relaxation, 0.11 eV is the correction for the cell's size, mostly for the ions' polarisation beyond it. The motion and its forces are only those within the cell. An atom moves by 1.5 Å or more, so that distance is too long if a like site lies nearer. By the forces that set off that motion, the phonons' mean energy is 13 meV, and so the Huang–Rhys factor is 68. That makes the band 0.25 eV wide at half its height in the cold, and 0.50 eV at 300 K. The two states' parabolas cross 0.02 eV up, which is the classical barrier to capture without light. Any error in HSE06's gap passes into these energies. One pair of parabolas doesn't describe so long a move, so the phonons' energy, the Huang–Rhys factor and the barrier can't be trusted. By these energies so much of what the capture frees goes to phonons that it would hardly give light, so its peak and width are only for information. In our tests in GaN, this method's emission peaks were 0.15 to 0.9 eV too low.", "That near the valence-band top, and at so high a charge, (+3/+2) may not lie in the gap at all, given the error of the correction for the cell's size. The search stops at a charge of +3, though the defect has more electrons to lose. So a level may be missing, and the formation energy too high where the Fermi level is low.", "With the Fermi level less than 0.13 eV above the valence-band top its energy is below zero, so it would form until it had pushed the Fermi level back.", "The level (+3/+2) lies inside r²SCAN's own valence band, and would leave the gap if it moved with that edge to HSE06's. Each charge's spin was chosen at a k-point that splits degenerate levels, and in PBEsol unless another came close there, so a higher one may be the true one. Only its likeliest places were calculated, so a lower one may have been missed. Only the nearest neighbours are listed, so longer bonds may be left out."], "on_the_method": {"known_error": "This sort of defect wasn't checked systematically, but donors' levels deeper than 0.1 eV were 0.4 eV from measured ones on average, and anion vacancies' 0.6 eV; formation energies were 0.5 eV off for Schottky and Frenkel pairs, nearly all in halides, and a like calculation of neutral oxygen vacancies was 0.8 eV off."}}, "run_times": {"this_property": ["Our DFT code, r²SCAN single point (36 atoms, 12 k-points): 28 s on 4 vCPUs (AMD EPYC).", "Our DFT code, r²SCAN single point (36 atoms, 48 k-points): 23 s on 16 vCPUs (AMD EPYC).", "Our DFT code, r²SCAN single point with band energies, 6 runs (36 atoms, 12 k-points): from 13 s (bands at 10 k-points) to 52 s (bands at 60 k-points) on 16 vCPUs (AMD EPYC), summing to 2.6 min.", "Our DFT code, HSE06 single point with band energies (36 atoms, 12 k-points, bands at 2 k-points): 3.6 min on 32 vCPUs (Intel Xeon).", "Our DFT code, r²SCAN single point with band energies (36 atoms, 30 k-points, bands at 4 k-points): 25 s on 16 vCPUs (Intel Xeon).", "Our DFT code, r²SCAN DFPT Γ-point phonons, permittivity and Born charges with their ground state (36 atoms, 18 k-points): 92 min on 16 vCPUs (Intel Xeon).", "pydefect, finite-size charge corrections, 24 runs: 2 to 3 s each on 4 vCPUs (AMD EPYC), summing to 52 s.", "Its runs, timed or not, include those on the perfect crystal, and any on an element, but not those behind its hull of competing phases."]}}